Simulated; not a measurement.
{"formula": "C4H11NO2S", "space_group": "Pmn2_1", "property": "band gap", "method": {"name": "HSE06, without phonons or spin–orbit coupling, but for the values that name the coupling", "program": "dft", "known_error": "In our tests on crystals of molecules or rare-gas atoms, HSE06's gap was 2 to 4.6 eV narrower than our G₀W₀'s and 3.8 narrower than one measured band gap, though 0.3 above one edge of absorption."}, "notes": ["HSE06's band edges were sought on its k-mesh, at points where the ground state's bands lie at or near their edges, and where its own levels pointed to a narrower gap. So a place that symmetry doesn't fix is usually taken from those bands, and is only rough.", "Coordinates of k are in the reciprocal axes of the conventional cell."], "structure": {"cell": {"a": 7.871, "b": 6.507, "c": 6.191}, "sites": [["C", "2a", 0, 0.1884, 0], ["C", "2a", 0, 0.2164, 0.245], ["C", "4b", 0.159, 0.1244, 0.3463], ["H", "2a", 0, 0.0237, 0.966], ["H", "4b", 0.1133, 0.2559, 0.9275], ["H", "4b", 0.11, 0.4979, 0.6252], ["H", "4b", 0.1565, 0.9589, 0.3169], ["H", "4b", 0.1627, 0.1486, 0.5205], ["H", "4b", 0.2253, 0.8127, 0.7755], ["O", "4b", 0.1574, 0.5748, 0.2078], ["N", "2a", 0, 0.539, 0.5495], ["S", "2a", 0, 0.4922, 0.2922]], "relaxed_in": "r²SCAN+rVV10", "starting_structure": "a measured one from the Crystallography Open Database"}, "values": {"band_gap_eV": 7.7, "gap_type": "indirect", "valence_top_at": "zone-boundary point k = (0, 0.5, 0)", "conduction_bottom_at": "Γ", "least_direct_gap_eV": 7.96, "least_direct_gap_at": "near k = (0, 0.42, 0)", "band_gap_with_spin_orbit_eV": 7.7}, "ground_state": {"method": "r²SCAN+rVV10", "program": "dft", "energy_above_hull_meV_per_atom": 117, "band_gap_eV": 6.6, "magnetic_order": "none"}, "notes_on_the_results": {"notes": ["Spin–orbit coupling doesn't change the gap in r²SCAN on this structure, and so is taken not to change HSE06's.", "The remaining notes are on the crystal's structure and ground state.", "Its volume ends 6% smaller and its cell's c ends 6% shorter than in the measured structure from which it began. The calculation leaves out thermal and zero-point expansion."]}, "run_times": {"this_property": ["HSE06 single point with band energies (38 atoms, 3×3×3 k-mesh, bands at 6 k-points): 19 s on 16 vCPUs (AMD EPYC).", "r²SCAN single point (38 atoms, 36 k-points): 12 s on 4 vCPUs (Intel Xeon).", "r²SCAN single point (38 atoms, 120 k-points): 10 s on 16 vCPUs (AMD EPYC).", "r²SCAN single point with band energies (38 atoms, 36 k-points, bands at 56 k-points): 13 s on 16 vCPUs (AMD EPYC).", "r²SCAN single point with band energies, 2 runs (38 atoms, 36 k-points): 18 s (bands at 7 k-points) and 19 s (bands at 8 k-points) on 4 vCPUs (Intel Xeon).", "r²SCAN+SOC single point with band energies (38 atoms, 36 k-points, with a search for the band edges over many further k-points): 51 s on 16 vCPUs (AMD EPYC).", "Together these used 28 vCPU-minutes.", "Of these, the runs added for a study of the band edges with spin–orbit coupling (methods run: r²SCAN, r²SCAN+SOC) used 23 vCPU-minutes.", "A calculation may also rest on runs that weren't added for it."]}}